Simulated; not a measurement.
{"formula": "OsB2", "space_group": "Pmmn", "property": "the elastic constants, and the bulk, shear and Young's moduli", "method": {"name": "small strains, starting from the crystal as relaxed in BEEF-vdW", "program": "VASP 6.6.1", "run_in": "BEEF-vdW", "as_run": ["VASP strained the relaxed crystal, in BEEF-vdW."], "in_general": "The cell is strained slightly along each independent direction, its atoms are relaxed, and the elastic constants are read from the stresses, in the ground state's own method and magnetic order. The moduli are Hill's means for a dense polycrystal at 0 K. They say how a perfect crystal gives at first, and nothing of when it yields or breaks. Our DFT code, VASP or ABINIT gives the forces and stresses, and our own scripts fit the constants to them. Outside our DFT code they also relax the atoms, and they correct VASP's stress for its cutoff."}, "notes": ["VASP strained the relaxed crystal, in BEEF-vdW."], "values": {"bulk_modulus_in_GPa": 307, "shear_modulus_in_GPa": 173, "Young's_modulus_in_GPa": 437}, "structure": {"origin_choice": 2, "cell": {"a": 2.887, "b": 4.697, "c": 4.098}, "sites": [["Os", "2a", 0.25, 0.25, 0.1543], ["B", "4e", 0.25, 0.0564, 0.6373]], "relaxed_in": "BEEF-vdW", "starting_structure": "a measured one from the Crystallography Open Database"}, "notes_on_the_results": {"notes": ["Elastic constants in GPa (atoms relaxed under strains of about 2%, x along a and y in the plane of a and b): C₁₁ = 533, C₁₂ = 174, C₁₃ = 121, C₂₂ = 563, C₂₃ = 179, C₃₃ = 745, C₄₄ = 199, C₅₅ = 85.0, C₆₆ = 191.", "A polycrystal, by Hill's mean: bulk modulus 307 GPa, shear modulus 173 GPa, Young's modulus 437 GPa, Poisson's ratio 0.26."]}, "run_times": {"this_calculation": ["The learned potential PET-OMat, finite-difference Hessian to precondition DFT's relaxation, 6 runs (6 atoms): 14 to 17 s each on 4 vCPUs (AMD EPYC), summing to 89 s.", "VASP, BEEF-vdW relaxation in a fixed cell for the elastic constants, 6 runs (6 atoms, 5,865 k-points): from 10 min to 19 min (both of those: 4 steps) on 16 vCPUs, summing to 97 min.", "Together these used 26 vCPU-hours."]}}